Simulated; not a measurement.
{"formula": "Al2SiS", "space_group": "I-42d", "property": "Seebeck coefficient against doping and temperature", "of": {"carriers": "electrons"}, "method": {"name": "Boltzmann equation at a constant relaxation time, on r²SCAN's bands with spin–orbit coupling", "program": "The DFT code and BoltzTraP2 26.3.1", "known_error": "In our only tests with gaps over 1 eV in r²SCAN, on three oxides and TiCoSb, whose gaps reach 2.2 eV, it fell short of all 14 measured coefficients, typically by a third."}, "notes": ["BoltzTraP2 interpolated the bands from 302 k-points that symmetry leaves distinct, and misses further points near the edges by about 2 meV.", "Each mass is that of one parabolic band with as many electrons and the same conductivity or Seebeck coefficient.", "The values without an axis are for grains of all orientations side by side.", "While one sign of carrier conducts, the coefficient depends on how the relaxation time changes with energy, and not on its length. The second set of values has scattering in proportion to the density of states, which in doped crystals missed measurements by more, nearly always falling short, and sometimes had the wrong sign.", "Doping only moves the Fermi level in the static crystal's bands, which is crude at 10²¹ per cm³. Phonon drag and polarons are left out, and whether the crystal can be so doped or so heated isn't calculated.", "The remaining notes are on the crystal's structure and ground state.", "The gap in r²SCAN is typically 20 to 30% too narrow, by our tests."], "structure": {"cell": {"a": 5.545, "c": 11.265}, "sites": [["Al", "8d", 0.2469, 0.25, 0.125], ["Si", "4a", 0, 0, 0], ["S", "4b", 0, 0, 0.5]], "relaxed_in": "r²SCAN", "starting_structure": "a calculated one from the Alexandria database"}, "values": {"net_doping_per_cm3": [1e+18, 1e+19, 1e+20, 1e+21], "seebeck_coefficient_microvolt_per_K": {"300 K": [-424, -234, -88, -28], "600 K": [-530, -334, -161, -56], "900 K": [-596, -399, -215, -83]}, "seebeck_coefficient_with_scattering_by_density_of_states_microvolt_per_K": {"300 K": [-363, -179, -51, -11], "600 K": [-462, -268, -100, -21], "900 K": [-520, -324, -143, -34]}, "seebeck_coefficient_by_axis_microvolt_per_K": {"a": {"300 K": [-427, -236, -89, -32], "600 K": [-533, -338, -165, -62], "900 K": [-603, -406, -223, -89]}, "c": {"300 K": [-418, -230, -88, -19], "600 K": [-524, -328, -153, -41], "900 K": [-583, -386, -200, -66]}}, "conductivity_over_relaxation_time_1e18_per_ohm_m_s": {"300 K": [0.069, 0.67, 6.1, 50], "600 K": [0.063, 0.62, 6.0, 49], "900 K": [0.059, 0.59, 5.7, 48]}, "conductivity_over_relaxation_time_by_axis_1e18_per_ohm_m_s": {"a": {"300 K": [0.064, 0.63, 5.8, 54], "600 K": [0.06, 0.59, 5.7, 53], "900 K": [0.058, 0.57, 5.7, 52]}, "c": {"300 K": [0.079, 0.75, 6.8, 42], "600 K": [0.069, 0.69, 6.4, 41], "900 K": [0.063, 0.62, 5.9, 39]}}, "undoped_seebeck_coefficient_microvolt_per_K": {"900 K": -406}, "undoped_seebeck_coefficient_with_scattering_by_density_of_states_microvolt_per_K": {"900 K": -770}, "undoped_seebeck_coefficient_by_axis_microvolt_per_K": {"a": {"900 K": -437}, "c": {"900 K": -350}}, "undoped_conductivity_over_relaxation_time_1e18_per_ohm_m_s": {"900 K": 0.0022}, "undoped_conductivity_over_relaxation_time_by_axis_1e18_per_ohm_m_s": {"a": {"900 K": 0.0021}, "c": {"900 K": 0.0024}}, "undoped_carriers_of_each_sign_per_cm3": {"900 K": 2.8e+16}, "fermi_level_above_the_conduction_band_bottom_eV": {"300 K": [-0.06, 0.0, 0.12, 0.43], "600 K": [-0.18, -0.06, 0.09, 0.42], "900 K": [-0.33, -0.15, 0.05, 0.4]}, "conductivity_mass_in_electron_masses": {"300 K": [0.41, 0.42, 0.46, 0.56], "600 K": [0.45, 0.45, 0.47, 0.57], "900 K": [0.48, 0.48, 0.49, 0.59]}, "seebeck_mass_in_electron_masses": {"300 K": [0.58, 0.59, 0.67, 0.95], "600 K": [0.66, 0.67, 0.73, 0.95], "900 K": [0.74, 0.74, 0.79, 0.97]}, "highest_power_factor_over_relaxation_time_1e10_W_per_m_K2_s": {"300 K": 5.1, "600 K": 18, "900 K": 35}, "doping_at_that_power_factor_per_cm3": {"300 K": 4e+20, "600 K": 4e+20, "900 K": 5e+20}, "seebeck_coefficient_at_that_power_factor_microvolt_per_K": {"300 K": -48, "600 K": -90, "900 K": -113}, "with_a_coefficient_of_at_least_100_microvolt_per_K": {"highest_power_factor_over_relaxation_time_1e10_W_per_m_K2_s": {"300 K": 4.8, "600 K": 18}, "doping_at_that_power_factor_per_cm3": {"300 K": 6e+19, "600 K": 3e+20}, "seebeck_coefficient_at_that_power_factor_microvolt_per_K": {"300 K": -113, "600 K": -102}}, "gap_of_these_bands_eV": 1.42}, "ground_state": {"method": "r²SCAN", "program": "dft", "energy_above_hull_meV_per_atom": 77, "magnetic_order": "none"}, "notes_on_the_results": {"notes": ["The bands have a gap of 1.42 eV, against a gap of 1.42 eV without spin–orbit coupling.", "Within 0.3 eV of their bottom, the conduction bands have minima at a point near k = (0, 0, 0.92) (2 valleys) and at Γ (one valley, 0.20 eV higher). Here k is in the reciprocal axes of the conventional cell. Valleys with a barrier of under 15 meV between them count as one.", "The undoped values hang on the gap, and the coefficient above all on the assumption that electrons and holes have the same relaxation time. At 900 K they hold only for a perfect crystal, since a real one's defects can outnumber so few carriers. At 300 and 600 K the gap is too wide for the sums to give them.", "The highest power factor is sought among the dopings of 10¹⁷ to 10²¹ per cm³ that give the coefficient the carriers' own sign, and leave the Fermi level within 0.5 eV of the gap. At 300 and 600 K its coefficient is under 100 μV/K in size, so the carriers' own conduction of heat would leave a poor thermoelectric."]}, "run_times": {"this_property": ["r²SCAN+SOC single point with band energies, 3 runs (8 atoms, 75 k-points): from 8 s (bands at 30 k-points) to 19 s (bands at 151 k-points) on 16 vCPUs (AMD EPYC), summing to 43 s.", "r²SCAN+SOC single point with band energies (8 atoms, 75 k-points, bands at 8 k-points): 10 s on 4 vCPUs (AMD EPYC).", "BoltzTraP2, band interpolation and Boltzmann transport (8 atoms, 18 bands, 302 irreducible k-points): 14 s on 4 vCPUs (Intel Xeon).", "BoltzTraP2, band interpolation and search for valleys (8 atoms, 18 bands, 302 irreducible k-points): 13 s on 4 vCPUs (Intel Xeon).", "Together these used 14 vCPU-minutes."]}}